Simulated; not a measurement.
{"formula": "TiPt", "space_group": "Pmma", "property": "relaxed structure and ground state", "method": {"name": "BLYP", "program": "dft", "in_general": "The crystal is relaxed with density functional theory in a plane-wave PAW code, using BLYP, a GGA functional, with spin. DFT starts from a learned potential's guess (PET-MAD or PET-OMat) where that lies near the starting structure, and from the starting structure too where the guess goes far. A few collinear magnetic orders are tried wherever a moment survives, and the relaxation keeps the starting symmetry unless such an order lowers it. All this is at 0 K, for perfectly ordered crystals, without zero-point energy, spin–orbit coupling, a Hubbard U or long-range dispersion forces."}, "structure": {"cell": {"a": 4.711, "b": 2.811, "c": 4.955}, "sites": [["Ti", "2e", 0.25, 0, 0.2019], ["Pt", "2f", 0.25, 0.5, 0.6935]], "relaxed_in": "BLYP", "starting_structure": "a calculated one from the Materials Project", "before_relaxation": {"space_group": "Pmma", "cell": {"a": 4.6, "b": 2.768, "c": 4.85}, "sites": [["Ti", "2e", 0.25, 0, 0.1988], ["Pt", "2f", 0.25, 0.5, 0.6878]]}}, "values": {"volume_Å3_per_atom": 16.4, "density_g_per_cm3": 12.3, "formation_energy_eV_per_atom": -0.955, "band_gap_eV": 0.0, "magnetic_order": "none"}, "notes_on_the_results": {"notes": ["Relaxed TiPt: space group Pmma, 4 atoms in the primitive cell, 16.40 Å³ per atom, 12.30 g/cm³", "Neighbours: Ti has 8 Pt (4 at 2.79, 2 at 2.81 and 2 at 2.88 Å) and 4 Ti (2 at 2.81 and 2 at 3.09 Å) [anticuboctahedron]. Pt has 8 Ti (4 at 2.79, 2 at 2.81 and 2 at 2.88 Å) and 4 Pt (2 at 2.81 and 2 at 3.04 Å) [anticuboctahedron].", "Formation energy: −0.955 eV per atom, from hcp Ti (space group P6_3/mmc) and fcc Pt (space group Fm-3m).", "Magnetism: no moments. No lower state came from starting with parallel or opposed spins.", "Band gap (BLYP): none, so it is a metal. The density of states at the Fermi level, averaged over about 0.1 eV, is 1.12 per eV per atom."]}, "run_times": {"this_calculation": ["BLYP single point, 17 runs: from 4 s (4 atoms, 144 k-points, spin-polarised) to 17 s (8 atoms, 250 k-points, spin-polarised, light settings) on 4 vCPUs, summing to 2.5 min.", "BLYP relaxation (4 atoms, 600 k-points, 6 steps): 7 s on 4 vCPUs (AMD EPYC).", "BLYP relaxation (4 atoms, 3,060 k-points, 4 steps): 14 s on 16 vCPUs (AMD EPYC).", "BLYP single point with band energies (4 atoms, 686 k-points, bands at 525 k-points): 18 s on 4 vCPUs (AMD EPYC).", "Together these used 15 vCPU-minutes."]}}